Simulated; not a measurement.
{"formula": "Ge3N4", "space_group": "Fd-3m", "property": "the elastic constants, and the bulk, shear and Young's moduli", "method": {"name": "small strains, starting from the crystal as relaxed in OFR2", "program": "VASP 6.6.1", "run_in": "OFR2", "as_run": ["VASP strained the relaxed crystal, in OFR2."], "in_general": "The cell is strained slightly along each independent direction, its atoms are relaxed, and the elastic constants are read from the stresses, in the ground state's own method and magnetic order. The moduli are Hill's means for a dense polycrystal at 0 K. They say how a perfect crystal gives at first, and nothing of when it yields or breaks. Our DFT code, VASP or ABINIT gives the forces and stresses, and our own scripts fit the constants to them. Outside our DFT code they also relax the atoms, and they correct VASP's stress for its cutoff."}, "notes": ["VASP strained the relaxed crystal, in OFR2."], "structure": {"origin_choice": 2, "cell": {"a": 8.239}, "sites": [["Ge", "8a", 0.125, 0.125, 0.125], ["Ge", "16d", 0.5, 0.5, 0.5], ["N", "32e", 0.2582, 0.2582, 0.2582]], "relaxed_in": "OFR2", "starting_structure": "a calculated one from the Materials Project"}, "values": {"bulk_modulus_in_GPa": 234, "shear_modulus_in_GPa": 168, "Young's_modulus_in_GPa": 407}, "notes_on_the_results": {"notes": ["Elastic constants in GPa (atoms relaxed under strains of about 1%): C₁₁ = 380, C₁₂ = 161, C₄₄ = 225.", "A polycrystal, by Hill's mean: bulk modulus 234 GPa, shear modulus 168 GPa, Young's modulus 407 GPa, Poisson's ratio 0.21."]}, "run_times": {"this_calculation": ["The learned potential PET-OMat, finite-difference Hessian to precondition DFT's relaxation, 2 runs (14 atoms): 11 to 14 s each on 4 vCPUs (AMD EPYC).", "VASP, OFR2 relaxation in a fixed cell for the elastic constants, 2 runs (14 atoms, 5×5×5 k-mesh, 3 steps): 2.7 to 3.6 min each on 16 vCPUs (AMD EPYC).", "Together these used 1.7 vCPU-hours."]}}